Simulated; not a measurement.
{"formula": "Ta3Nb4Au2", "space_group": "C2/m", "property": "optical response and colour of a metal", "method": {"name": "r²SCAN", "program": "dft", "known_error": "In our tests on 21 metals, its reflectance near 633 nm missed the measured one by 4 percentage points in the median, but by 19 to 28 in copper, TiN and AuAl₂, and in an earlier test by 38 in VN."}, "notes": ["The spectrum is that of independent particles, without local fields or spin–orbit coupling. The free electrons' damping isn't calculated, but taken as 0.1 eV. The transitions between bands are smeared by 0.1 eV, and their lifetimes, which would smooth peaks and dips, are left out.", "A reflectance is a flat surface's at normal incidence, and the colour is that of its mirror reflection in daylight. They and ε are means over polarisations. The film is free-standing and has that mean ε, and the sunlight is AM1.5G. The sphere is far smaller than the wavelength, and a value for a range is a mean over photon energy.", "r²SCAN puts the filled d bands of Au too high, so any transitions from them begin too low, in a true metal by some tenths of an eV.", "The lowest plasmon is taken as the first energy at which ε₁ rises through zero with an ε₂ under 2, or under 5 if that zero is sharp. The strongest peak of energy loss can lie far higher. Over 8 eV ε₁ often grazes zero, so the plasmon can be many eV wide, and another zero could have counted. Its energy hasn't been tested against measurement."], "values": {"unscreened_plasma_energy_of_free_electrons_eV": 3.75, "least_unscreened_plasma_energy_over_polarisations_eV": 3.32, "polarisation_of_plasmon_and_onset": "in the direction in which the crystal conducts best", "lowest_plasmon_eV": 15.36, "interband_onset_eV": null, "reflectance_percent": {"450 nm": 55, "550 nm": 59, "633 nm": 62, "650 nm": 63}, "permittivity_at_633_nm": {"ε1": -6.0, "ε2": 25}, "interband_ε2": {"0.5 eV": 137, "0.75 eV": 85, "1 eV": 54, "1.25 eV": 38, "1.5 eV": 31, "2 eV": 24, "3 eV": 15, "5 eV": 11}, "plasmonic_quality_−ε1/ε2_at_633_nm": 0.24, "colour_CIELAB": {"L*": 82, "a*": 0, "b*": 4, "C*": 4}, "sunlight_absorbed_by_an_opaque_piece_percent": 35, "daylight_through_a_10_nm_film_percent": 19, "width_of_hyperbolic_range_eV": 0.0, "absorption_of_a_small_sphere_in_water_um2_per_um3": {"400 to 700 nm": 13, "700 to 1350 nm": 3.9}, "mean_interband_ε2_from_800_to_2500_nm": 63}, "structure": {"cell": {"a": 10.061, "b": 3.503, "c": 9.582, "beta": 108.28}, "sites": [["Ta", "2a", 0, 0, 0], ["Ta", "4i", 0.3389, 0, 0.4499], ["Nb", "4i", 0.0036, 0, 0.6689], ["Nb", "4i", 0.339, 0, 0.1042], ["Au", "4i", 0.3268, 0, 0.7729]], "relaxed_in": "r²SCAN", "starting_structure": "a calculated one from the Alexandria database"}, "ground_state": {"method": "r²SCAN", "program": "dft", "energy_above_hull_meV_per_atom": 94, "magnetic_order": "none"}, "notes_on_the_results": {"notes": ["The free electrons' plasma energy is 3.75 eV (4.4 along b, 3.4 at 27° from a and 3.3 at 45° from c). The plasmon is given for light polarised in the direction in which the crystal conducts best. That polarisation's ε₁ first rises through zero at 3.24 eV, but with an ε₂ of 13 that is too damped to count as a plasmon. The lowest zero that is sharp, or has little loss, is the plasmon at 15.36 eV.", "For light polarised in the direction in which the crystal conducts best, the ε₂ of the transitions between bands is already over 1 at 0.3 eV, the lowest energy that is looked at, so no onset is given. A clear window, in which it stays under 1 just above the plasmon, is looked for only where the plasmon lies under 5 eV.", "At 633 nm, by axis, ε is −9.5 + 26i at 31° from a, −8.7 + 25i along b and 0.11 + 24i at 50° from c. Depending on the polarisation, the reflectance runs from 56 to 65%, a contrast of 9 points.", "The absorption of a small sphere of it in water has no strong, clear peak between 0.5 and 5 eV, but rises to 47 μm² per μm³ by 5 eV. The sphere's plasmon needs ε₁ near −3.5 and a small ε₂.", "From 2.77 eV to 3.85 eV, ε₁ is negative for one polarisation and positive for another, and that is the widest of several such stretches. But to count as hyperbolic it has to be larger in size than ε₂ in both, and no such range is 0.05 eV wide. Within that stretch it comes nearest at 3.43 eV, where ε is −1.7 + 14i at 29° from a and 1.6 + 14i along b."]}, "run_times": {"this_property": ["r²SCAN single point with independent-particle optics (9 atoms, 384 k-points, 192-point k-mesh for the optics, 149 bands, k·p interpolation between the k-points): 3.8 min on 4 vCPUs (Intel Xeon)."]}}